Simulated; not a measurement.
{"subject": "Diffusion of Bi along the coincidence interface of Ir(111) with O-terminated α-quartz SiO2(0001)", "series": ["Solutes and the host's own atoms diffusing along the coincidence interface of Ir(111) with O-terminated α-quartz SiO2(0001), in which the moving element changes", "Diffusion of Bi along interfaces of Ir (fcc), in which the liner or cap changes"], "method": "Plane-wave PAW r²SCAN, at a cutoff of 570 eV, with no spin–orbit coupling, zero-point energy, tunnelling or entropy. The periodic cell has 146 sites and one defect, 9.8 Å from its images. Its size is fixed, as are the atoms at its second interface, 12.7 Å away through the Ir and 11.2 Å on the other side. The perfect crystal's cell has 108 sites, and meshes that are about as dense. A learned potential proposed the defect's forms and the hops between them, some of several atoms at once, from 4.5 Å into the Ir, where heights are negative, to 1.0 Å beyond the interface. The guest wasn't tried on the sites of the SiO2 or inside that, where it may lie lower. An optimiser of ours then relaxed on r²SCAN's forces the forms that might be lowest, and the forms and saddles of the lowest routes, aiming at 0.03 eV/Å, on 6 k-points and with a Gaussian smearing of 0.25 eV. Those runs had no spin. It passed by those of the host's hops that the potential, corrected by the case's DFT results, put about 0.3 eV or more under their route's top. For some lesser hop it found only a path that stays under the route's top, and no saddle. Hops in which atoms pass from site to site in a ring round the cell were left out. Each relaxed hop was traced from end to end, in steps that move no atom by more than about 1 Å, so a short one may have no points but its ends and its top. No frequencies were calculated. Each energy is a single point on 31 k-points, with a search for lower electronic states, extrapolated from a smearing of 0.15 eV. There the program solves a few k-points and interpolates to the rest, and the search's trials take a coarser mesh. The other methods are such single points on r²SCAN's deciding structures, on 31 k-points, scaled to their own volume of Ir: PBEsol (510 eV, lengths × 0.9959) and RPBE (510 eV, lengths × 1.011). Lengths, charges and moments are r²SCAN's. A route is a chain of hops that carries Bi on without end, at least partly along the named direction, and its migration barrier is its highest point over that defect's lowest form. A guest and its vacancy or extra atom travel together, within about half the cell's width, so routes on which they part are left out. Each activation energy counts from the lowest state in its own cell, so where the interface binds the mover it can have a higher one than the crystal and still carry more. An activation energy adds the cost of forming that defect from the lowest state of Bi in the same cell, with the host's atoms taken from or given to the perfect crystal.", "known_errors": "In random cases without a gap, a second search, twice as hard and on another potential, changed the easiest direction's value by 0.03 eV on average (2% of the mean value), and by over 0.1 eV in 4 of 32, and the other direction's by 0.02 eV on average (1% of the mean value), and by over 0.1 eV in 3 of 32. In tests, mostly of metals' grain boundaries, a new search in a cell of about twice the area changed the easiest direction's value by 0.15 eV on average (8% of the mean value), and by over 0.1 eV in 7 of 12, and the other direction's by 0.13 eV on average (6% of the mean value), and by over 0.1 eV in 3 of 11. One ordered boundary or interface at 0 K isn't a real one, which is more disordered and has many routes.", "lab_check": "This sort missed its lab check, of activation energies along wires' interfaces. Differences between liners or caps were off by 0.39 eV, or 128% of their measured size. Real liners and caps are often amorphous, and ours are crystals.", "clean_interface": {"method": "r²SCAN", "surface_cells_of_wire_and_partner": [13, 4], "angle_between_their_shortest_lattice_vectors_deg": 13.9, "wire_strain_percent": 0, "partner_principal_strains_percent": [-0.4, -0.4], "wire_thickness_A": 12.7, "partner_thickness_A": 11.1, "wire_atoms_in_a_full_layer": 13, "wire_atoms_added_at_the_interface": 0, "wires_outer_layers": [{"atoms": 13, "spacing_from_the_partners_first_layer_A": 1.86}], "pairs_across_the_interface": {"Ir-O": {"shortest_A": 1.94, "within_2.48_A": {"pairs_per_nm2": 14.4, "mean_A": 2.1}}, "Ir-Si": {"shortest_A": 3.01, "within_3.02_A": {"pairs_per_nm2": 1.2, "mean_A": 3.01}}}, "work_of_parting_one_layer_within_the_wire_J_m2": 5.17, "partner": "Every layer of it has distorted, by 0.25 to 0.74 Å.", "found_by": "learned potentials' searches over translations and the number of the wire's atoms, with the lowest forms relaxed in r²SCAN. The orientation and termination were chosen, and the interface was kept sharp."}, "doubts": ["Some of these results are doubtful; see the notes after them."], "in_the_perfect_crystal": [{"defect": "Bi on a site", "searched": {"PET-MAD": {"starts": 5, "forms": 1}, "r²SCAN": {"forms": 1}}, "forms": [{"form": "A", "Bi": {"neighbours_A": {"Ir": [2.79, 2.79, 2.79, 2.79, 2.79, 2.79, 2.79, 2.79, 2.79, 2.79, 2.79, 2.79]}, "next_atom_beyond_those_A": 3.84, "Voronoi_volume_A3": 15.4, "from_the_nearest_Ir_site_A": 0.0, "Bader_charge_e": 0.94}, "over_the_lowest_form_eV": {"r²SCAN": 0.0}}], "lowest_form_over_the_lowest_state_of_Bi_here_eV": {"r²SCAN": 0.0, "PBEsol": 0.0, "RPBE": 0.0}}, {"defect": "Bi in place of Ir, with one Ir vacancy", "searched": {"PET-MAD": {"starts": 20, "forms": 4, "paths": 8}, "r²SCAN": {"forms": 2, "paths": 2}}, "forms": [{"form": "A", "Bi": {"neighbours_A": {"Ir": [2.69, 2.69, 2.69, 2.69, 2.8, 2.8, 2.91, 2.91, 2.91, 2.91, 3.01]}, "next_atom_beyond_those_A": 3.63, "Voronoi_volume_A3": 17.2, "from_the_nearest_Ir_site_A": 0.28, "Bader_charge_e": 0.91}, "emptiest_Ir_site_before_it_was_emptied": {"neighbours_A": {"Ir": [2.72, 2.72, 2.72, 2.72, 2.72, 2.72, 2.72, 2.72, 2.72, 2.72, 2.72, 2.72]}, "next_atom_beyond_those_A": 3.84, "Voronoi_volume_A3": 14.2}, "nearest_atom_to_that_site_now_A": 2.44, "Bi_to_that_A": 2.44, "over_the_lowest_form_eV": {"r²SCAN": 0.0}}, {"form": "B", "Bi": {"neighbours_A": {"Ir": [2.78, 2.78, 2.78, 2.79, 2.79, 2.8, 2.8, 2.8, 2.8, 2.8, 2.81, 2.82]}, "next_atom_beyond_those_A": 3.83, "Voronoi_volume_A3": 15.5, "from_the_nearest_Ir_site_A": 0.02, "Bader_charge_e": 0.92}, "emptiest_Ir_site_before_it_was_emptied": {"neighbours_A": {"Ir": [2.72, 2.72, 2.72, 2.72, 2.72, 2.72, 2.72, 2.72, 2.72, 2.72, 2.72, 2.72]}, "next_atom_beyond_those_A": 3.84, "Voronoi_volume_A3": 14.2}, "nearest_atom_to_that_site_now_A": 2.62, "Bi_to_that_A": 4.69, "over_the_lowest_form_eV": {"r²SCAN": 0.84}}], "lowest_form_over_the_lowest_state_of_Bi_here_eV": {"r²SCAN": 0.76, "PBEsol": 0.99, "RPBE": 0.71}, "main_hops": [{"hop": 1, "between_forms": ["A", "A"], "atoms_that_move_A": [["Bi", 2.16]], "Bi_at_the_top": {"neighbours_A": {"Ir": [2.54, 2.54, 2.54, 2.54]}, "next_atom_beyond_those_A": 3.05, "Voronoi_volume_A3": 18.8, "Bader_charge_e": 0.98}, "top_over_its_two_ends_eV": {"r²SCAN": [0.61, 0.61]}, "top_over_the_lowest_form_eV": {"r²SCAN": 0.61}}, {"hop": 2, "between_forms": ["A", "B"], "atoms_that_move_A": [["Ir", 2.58]], "Ir_at_the_top": {"neighbours_A": {"Ir": [2.48, 2.48, 2.5, 2.51]}, "next_atom_beyond_those_A": 2.83, "Voronoi_volume_A3": 17.8, "Bader_charge_e": 0.05}, "top_over_its_two_ends_eV": {"r²SCAN": [2.73, 1.89]}, "top_over_the_lowest_form_eV": {"r²SCAN": 2.73}}], "lowest_route_in_any_direction": {"hops_in_a_repeat": 7, "repeat_A": 2.72, "highest_hop": 2, "migration_barrier_eV": {"r²SCAN": 2.73, "PBEsol": 2.85, "RPBE": 2.54}}}, {"defect": "Bi as an interstitial, or on a site beside an interstitial Ir atom", "not_calculated": "The learned potential put this defect's forms, and any routes that it found, over 1 eV above another's."}], "at_the_interface": [{"defect": "Bi on a site", "searched": {"PET-MAD": {"starts": 42, "forms": 25}, "r²SCAN": {"forms": 4}}, "forms": [{"form": "A", "Bi": {"height_A": 0.05, "neighbours_A": {"O": [2.71, 2.84, 2.88, 2.92, 3.04, 3.17, 3.45, 3.56], "Ir": [2.85, 2.89, 2.9, 2.91, 3.01, 3.07, 3.45, 3.51, 3.56], "Si": [3.15, 3.48, 3.54]}, "next_atom_beyond_those_A": 4.29, "Voronoi_volume_A3": 18.0, "from_the_nearest_Ir_site_A": 1.04, "Bader_charge_e": 1.17}, "over_the_lowest_form_eV": {"r²SCAN": 0.0}}]}, {"defect": "Bi in place of Ir, with one Ir vacancy", "searched": {"PET-MAD": {"starts": 292, "forms": 299, "paths": 369}, "r²SCAN": {"forms": 57, "paths": 22, "further_tops_looked_at": 21}}, "forms": [{"form": "A", "Bi": {"height_A": -0.56, "neighbours_A": {"Ir": [2.75, 2.77, 2.91, 2.92, 2.94, 2.98, 2.99, 3.11], "O": [2.82, 3.01, 3.2, 3.24, 3.32, 3.41], "Si": [3.34]}, "next_atom_beyond_those_A": 3.55, "Voronoi_volume_A3": 19.2, "from_the_nearest_Ir_site_A": 0.46, "Bader_charge_e": 0.94}, "emptiest_Ir_site_before_it_was_emptied": {"height_A": -1.0, "neighbours_A": {"O": [2.06]}, "next_atom_beyond_those_A": 2.62, "Voronoi_volume_A3": 13.9}, "nearest_atom_to_that_site_now_A": 2.04, "Bi_to_that_A": 2.58, "over_the_lowest_form_eV": {"r²SCAN": 0.0}}, {"form": "B", "Bi": {"height_A": 0.22, "neighbours_A": {"O": [2.3, 2.44]}, "next_atom_beyond_those_A": 2.71, "Voronoi_volume_A3": 17.8, "from_the_nearest_Ir_site_A": 1.25, "Bader_charge_e": 1.43}, "emptiest_Ir_site_before_it_was_emptied": {"height_A": -0.98, "neighbours_A": {"O": [2.3, 2.79], "Ir": [2.63, 2.64, 2.66, 2.68, 2.72, 2.72, 2.72, 2.74, 2.76]}, "next_atom_beyond_those_A": 3.38, "Voronoi_volume_A3": 14.3}, "nearest_atom_to_that_site_now_A": 2.49, "Bi_to_that_A": 3.04, "host_atoms_well_off_their_sites": 4, "over_the_lowest_form_eV": {"r²SCAN": 0.01}}, {"form": "C", "Bi": {"height_A": -0.04, "neighbours_A": {"O": [2.31, 2.41]}, "next_atom_beyond_those_A": 2.75, "Voronoi_volume_A3": 19.6, "from_the_nearest_Ir_site_A": 0.64, "Bader_charge_e": 1.21}, "emptiest_Ir_site_before_it_was_emptied": {"height_A": -0.97, "neighbours_A": {"O": [2.09]}, "next_atom_beyond_those_A": 2.63, "Voronoi_volume_A3": 14.1}, "nearest_atom_to_that_site_now_A": 2.22, "Bi_to_that_A": 2.88, "host_atoms_well_off_their_sites": 3, "over_the_lowest_form_eV": {"r²SCAN": 0.77}}, {"form": "D", "Bi": {"height_A": -0.56, "neighbours_A": {"O": [2.66, 2.73, 3.09, 3.19], "Ir": [2.69, 2.79, 2.85, 2.88, 2.93, 3.01, 3.02, 3.12], "Si": [2.93]}, "next_atom_beyond_those_A": 3.87, "Voronoi_volume_A3": 18.6, "from_the_nearest_Ir_site_A": 0.51, "Bader_charge_e": 1.03}, "emptiest_Ir_site_before_it_was_emptied": {"height_A": -0.67, "neighbours_A": {"O": [2.12, 2.17]}, "next_atom_beyond_those_A": 2.66, "Voronoi_volume_A3": 13.6}, "nearest_atom_to_that_site_now_A": 2.28, "Bi_to_that_A": 2.52, "host_atoms_well_off_their_sites": 1, "over_the_lowest_form_eV": {"r²SCAN": 1.72}}, {"form": "E", "Bi": {"height_A": -0.66, "neighbours_A": {"O": [2.19]}, "next_atom_beyond_those_A": 2.75, "Voronoi_volume_A3": 17.0, "from_the_nearest_Ir_site_A": 0.31, "Bader_charge_e": 1.11}, "emptiest_Ir_site_before_it_was_emptied": {"height_A": -0.96, "neighbours_A": {"O": [2.18]}, "next_atom_beyond_those_A": 2.65, "Voronoi_volume_A3": 14.3}, "nearest_atom_to_that_site_now_A": 2.5, "Bi_to_that_A": 2.77, "over_the_lowest_form_eV": {"r²SCAN": 1.95}}], "lowest_form_over_the_lowest_state_of_Bi_here_eV": {"r²SCAN": 0.0, "PBEsol": 0.0, "RPBE": 0.0}, "main_hops": [{"hop": 1, "between_forms": ["C", "D"], "atoms_that_move_A": [["Bi", 2.53], ["O", 1.1], ["O", 1.06], ["O", 0.97], ["O", 0.9]], "Bi_at_the_top": {"height_A": -0.4, "neighbours_A": {"O": [2.29, 2.84, 2.99], "Ir": [2.53, 2.62, 2.92], "Si": [2.91]}, "next_atom_beyond_those_A": 3.08, "Voronoi_volume_A3": 19.3, "Bader_charge_e": 1.26}, "top_over_its_two_ends_eV": {"r²SCAN": [1.45, 0.51]}, "top_over_the_lowest_form_eV": {"r²SCAN": 2.23}}, {"hop": 2, "between_forms": ["D", "E"], "atoms_that_move_A": [["Ir", 2.47]], "Ir_at_the_top": {"height_A": -0.88, "neighbours_A": {"O": [1.94]}, "next_atom_beyond_those_A": 2.38, "Voronoi_volume_A3": 17.4, "Bader_charge_e": 0.32, "moment_muB": 0.34}, "top_over_its_two_ends_eV": {"r²SCAN": [1.75, 1.51]}, "top_over_the_lowest_form_eV": {"r²SCAN": 3.46}}], "lowest_route_along_[-101]": {"hops_in_a_repeat": 17, "repeat_A": {"[-101]": 6.8, "[1-21]": 7.06}, "highest_hop": 2, "migration_barrier_eV": {"r²SCAN": 3.46, "PBEsol": 3.54, "RPBE": 3.23}}, "lowest_route_along_[1-21]": {"hops_in_a_repeat": 17, "repeat_A": {"[-101]": 6.8, "[1-21]": 7.06}, "highest_hop": 2, "migration_barrier_eV": {"r²SCAN": 3.46, "PBEsol": 3.54, "RPBE": 3.23}}}, {"defect": "Bi as an interstitial, or on a site beside an interstitial Ir atom", "searched": {"PET-MAD": {"starts": 313, "forms": 120, "paths": 226}, "r²SCAN": {"forms": 11, "paths": 5, "further_tops_looked_at": 6}}, "forms": [{"form": "A", "Bi": {"height_A": 1.3, "neighbours_A": {"O": [2.28, 2.32]}, "next_atom_beyond_those_A": 2.67, "Voronoi_volume_A3": 17.6, "from_the_nearest_Ir_site_A": 2.62, "Bader_charge_e": 1.34}, "host_atoms_well_off_their_sites": 3, "over_the_lowest_form_eV": {"r²SCAN": 0.0}}, {"form": "B", "Bi": {"height_A": 1.27, "neighbours_A": {"O": [2.19, 2.48, 2.68, 2.83, 2.83], "Ir": [2.56, 2.91], "Si": [2.91]}, "next_atom_beyond_those_A": 3.04, "Voronoi_volume_A3": 16.5, "from_the_nearest_Ir_site_A": 2.11, "Bader_charge_e": 1.41}, "host_atoms_well_off_their_sites": 5, "over_the_lowest_form_eV": {"r²SCAN": 0.72}}, {"form": "C", "Bi": {"height_A": 0.09, "neighbours_A": {"O": [2.34, 2.36]}, "next_atom_beyond_those_A": 2.89, "Voronoi_volume_A3": 18.0, "from_the_nearest_Ir_site_A": 0.76, "Bader_charge_e": 1.2}, "Ir_atom_farthest_off_a_site": {"height_A": 0.88, "neighbours_A": {"O": [2.08, 2.17, 2.26], "Ir": [2.36, 2.54]}, "next_atom_beyond_those_A": 2.68, "Voronoi_volume_A3": 12.4, "from_the_nearest_Ir_site_A": 2.19}, "Bi_to_that_A": 2.89, "host_atoms_well_off_their_sites": 1, "over_the_lowest_form_eV": {"r²SCAN": 2.5}}], "lowest_form_over_the_lowest_state_of_Bi_here_eV": {"r²SCAN": 0.6, "PBEsol": 0.61, "RPBE": 1.09}, "main_hops": [{"hop": 1, "between_forms": ["B", "C"], "atoms_that_move_A": [["Ir", 3.46], ["Bi", 1.44], ["O", 1.11], ["O", 0.97]], "Bi_at_the_top": {"height_A": 0.79, "neighbours_A": {"O": [2.23, 2.52, 2.81, 2.96], "Ir": [2.55, 2.6, 2.81]}, "next_atom_beyond_those_A": 3.04, "Voronoi_volume_A3": 17.2, "Bader_charge_e": 1.26, "moment_muB": 0.0}, "top_over_its_two_ends_eV": {"r²SCAN": [2.36, 0.57]}, "top_over_the_lowest_form_eV": {"r²SCAN": 3.07}}, {"hop": 2, "between_forms": ["one that isn't listed", "one that isn't listed"], "atoms_that_move_A": [["Ir", 2.7], ["Bi", 2.54], ["Ir", 1.87], ["O", 1.3], ["O", 0.94]], "Bi_at_the_top": {"height_A": 0.79, "neighbours_A": {"O": [2.23, 2.52, 2.83], "Ir": [2.54, 2.6, 2.81]}, "next_atom_beyond_those_A": 2.97, "Voronoi_volume_A3": 17.2, "Bader_charge_e": 1.26, "moment_muB": 0.0}, "top_over_the_lowest_form_eV": {"r²SCAN": 3.08}}], "lowest_route_along_[-101]": {"hops_in_a_repeat": 7, "repeat_A": {"[-101]": 2.72, "[1-21]": 9.42}, "highest_hop": 2}, "lowest_route_along_[1-21]": {"hops_in_a_repeat": 7, "repeat_A": {"[-101]": 2.72, "[1-21]": 9.42}, "highest_hop": 2}}], "result": {"in the perfect crystal": {"carried_in_r²SCAN_by": "Bi in place of Ir, with one Ir vacancy", "activation_energy_eV": {"r²SCAN": 3.49, "PBEsol": 3.83, "RPBE": 3.26}}, "along [-101]": {"carried_in_r²SCAN_by": "Bi in place of Ir, with one Ir vacancy", "activation_energy_eV": {"r²SCAN": 3.46, "PBEsol": 3.54, "RPBE": 3.23}}, "along [1-21]": {"carried_in_r²SCAN_by": "Bi in place of Ir, with one Ir vacancy", "activation_energy_eV": {"r²SCAN": 3.46, "PBEsol": 3.54, "RPBE": 3.23}}, "segregation_energy_eV_negative_if_bound": {"r²SCAN": -3.72, "PBEsol": -3.72, "RPBE": -3.74}, "easiest_top_over_the_lowest_state_in_the_perfect_crystal_eV": {"r²SCAN": -0.26, "PBEsol": -0.18, "RPBE": -0.51}, "easiest_direction_less_the_perfect_crystal_eV": {"r²SCAN": -0.03, "PBEsol": -0.29, "RPBE": -0.03}, "agreement": "In PBEsol the activation energy is lower along the interface. In r²SCAN and RPBE the difference is within 0.05 eV of zero. They span 0.26 eV, or 90% of the largest.", "with_the_segregation_energy_counted": {"about": "That difference plus the segregation energy is the change in the activation energy of the flux of Bi, while it's dilute and in equilibrium with the perfect crystal. A strongly bound one soon fills its sites, and then gains less.", "easiest_direction_less_the_perfect_crystal_eV": {"r²SCAN": -3.75, "PBEsol": -4.01, "RPBE": -3.77}, "agreement": "The methods agree on the sign. In r²SCAN, PBEsol and RPBE that flux has a lower activation energy along the interface. They span 0.26 eV, or 6% of the largest."}, "log10_rates": {"about": "The common logarithm of (kT/h) exp(−E/kT), per second, with that activation energy as E. The prefactor is assumed, and entropies and correlation are left out, so it may be off by a few powers of ten.", "at_100_C": {"easiest direction": {"r²SCAN": -33.8, "PBEsol": -34.9, "RPBE": -30.7, "spread": 4.2}, "perfect crystal": {"r²SCAN": -34.2, "PBEsol": -38.8, "RPBE": -31.1, "spread": 7.7}}, "at_400_C": {"easiest direction": {"r²SCAN": -12.8, "PBEsol": -13.4, "RPBE": -11.0, "spread": 2.4}, "perfect crystal": {"r²SCAN": -13.0, "PBEsol": -15.5, "RPBE": -11.3, "spread": 4.2}}}}, "structures": {"of": "Bi in place of Ir, with one Ir vacancy, at the interface, relaxed in r²SCAN", "cell_A": [[9.5154, 2.3545, 0.0], [-6.7967, 7.0634, 0.0], [0.8996, 0.0481, 23.8872]], "interface_at_z_A": 11.94, "symbols": "Si Si Si Si O O O O O O O O Ir Ir Ir Ir Ir Ir Ir Ir Ir Ir Ir Ir Ir O O O O O O O O Si Si Si Si O O O O O O O O Si Si Si Si O O O O O O O O Si Si Si Si O O O O O O O O Si Si Si Si O O O O O O O O Ir Ir Ir Ir Ir Ir Ir Ir Ir Ir Ir Ir Ir Ir Ir Ir Ir Ir Ir Ir Ir Ir Ir Ir Ir Ir Ir Ir Ir Ir Ir Ir Ir Ir Ir Ir Ir Ir Ir Ir Ir Ir Ir Ir Ir Ir Ir Ir Ir Ir Ir Ir Ir Ir Ir Ir Ir Ir Ir Ir Ir Ir Ir Bi", "lowest_form_A": [[6.92, 3.02, 21.11], [3.66, 5.94, 20.97], [1.98, 1.24, 21.06], [-1.11, 5.53, 21.12], [6.95, 1.86, 22.28], [3.87, 4.54, 21.79], [-5.1, 6.9, 21.82], [-1.07, 4.18, 21.99], [-1.36, 6.79, 22.16], [1.69, 2.42, 22.22], [2.85, 6.95, 21.95], [6.92, 4.42, 21.89], [-5.23, 6.78, 23.82], [-0.68, 2.0, 0.01], [-2.09, 4.31, 0.05], [-2.53, 6.75, 23.87], [1.99, 2.03, 0.01], [0.62, 4.4, 0.06], [-0.79, 6.67, 0.04], [4.71, 2.02, 0.02], [4.2, 4.46, 23.78], [2.86, 6.81, 23.87], [7.37, 2.01, 0.01], [6.94, 4.45, 23.86], [4.71, 6.74, 0.04], [-2.15, 7.6, 13.0], [1.9, 5.08, 12.95], [0.51, -0.16, 12.45], [6.04, 5.26, 12.83], [0.65, 7.42, 13.0], [3.32, 2.81, 12.99], [5.48, 7.8, 12.9], [-0.61, 2.26, 12.54], [0.97, 6.07, 13.83], [4.26, 1.84, 13.88], [5.64, 6.51, 13.85], [-0.14, 0.97, 13.47], [5.58, 2.69, 14.32], [1.79, 6.43, 15.18], [1.02, 1.53, 14.44], [-2.82, 4.62, 14.98], [-0.37, 5.25, 14.26], [3.52, 1.38, 15.24], [4.32, 5.98, 14.6], [8.15, 2.81, 14.37], [6.84, 2.81, 15.34], [3.2, 5.88, 15.75], [1.99, 1.18, 15.68], [-1.36, 5.05, 15.52], [6.81, 1.58, 16.37], [3.02, 4.37, 16.28], [-5.07, 6.72, 16.12], [-0.97, 3.79, 16.46], [-1.36, 6.38, 16.43], [1.72, 2.17, 16.92], [3.61, 6.79, 17.01], [6.78, 4.18, 16.2], [-0.58, 7.48, 17.33], [2.41, 3.5, 17.52], [4.02, 8.27, 17.45], [7.55, 5.15, 17.26], [-1.65, 8.06, 18.4], [1.26, 4.31, 18.32], [2.79, 9.02, 18.17], [6.48, 5.94, 18.19], [0.68, 6.85, 18.11], [3.62, 3.13, 18.51], [-4.28, 5.86, 18.5], [-1.05, 1.94, 18.24], [1.25, 5.72, 19.12], [4.46, 2.07, 19.39], [-3.48, 4.7, 19.29], [9.22, 3.2, 19.11], [5.64, 2.85, 20.16], [2.77, 5.92, 19.62], [1.0, 1.49, 19.81], [-2.2, 5.42, 19.95], [0.33, 5.72, 20.44], [3.49, 1.37, 20.49], [5.13, 6.44, 20.48], [8.24, 2.68, 20.27], [-4.82, 5.98, 2.14], [0.62, 1.25, 2.19], [-0.74, 3.6, 2.21], [-2.12, 5.94, 2.21], [3.33, 1.27, 2.15], [1.99, 3.62, 2.19], [0.62, 5.97, 2.13], [-0.75, 8.32, 2.24], [4.67, 3.61, 2.12], [3.32, 5.96, 2.16], [1.99, 8.33, 2.12], [7.42, 3.62, 2.12], [6.03, 5.95, 2.18], [-3.48, 5.19, 4.4], [-4.84, 7.52, 4.38], [0.6, 2.82, 4.4], [-0.76, 5.18, 4.4], [-2.11, 7.54, 4.42], [3.32, 2.82, 4.39], [1.98, 5.19, 4.41], [0.61, 7.53, 4.38], [6.04, 2.82, 4.4], [4.69, 5.17, 4.4], [3.32, 7.52, 4.4], [8.76, 2.82, 4.37], [-2.12, 2.82, 4.36], [-2.12, 4.38, 6.63], [-3.48, 6.76, 6.64], [1.97, 2.05, 6.62], [0.6, 4.4, 6.6], [-0.75, 6.75, 6.6], [4.68, 2.06, 6.63], [3.32, 4.4, 6.6], [1.95, 6.75, 6.62], [7.39, 2.06, 6.65], [6.03, 4.4, 6.62], [4.67, 6.76, 6.63], [-6.21, 6.76, 6.61], [-0.75, 2.05, 6.61], [-0.79, 3.6, 8.83], [-2.14, 5.99, 8.84], [3.3, 1.27, 8.89], [1.95, 3.62, 8.86], [0.61, 5.97, 8.82], [-0.77, 8.32, 8.86], [4.64, 3.62, 8.83], [3.31, 5.98, 8.9], [1.91, 8.36, 8.86], [7.4, 3.63, 8.83], [6.04, 5.98, 8.86], [-4.89, 5.99, 8.79], [0.57, 1.26, 8.81], [0.58, 2.85, 10.96], [-0.79, 5.22, 10.95], [-2.18, 7.52, 11.04], [3.27, 2.83, 11.03], [1.97, 5.17, 11.01], [0.58, 7.44, 11.02], [4.68, 5.31, 11.02], [3.24, 7.61, 10.98], [-2.13, 3.0, 11.13], [-3.55, 5.27, 10.99], [1.84, 0.51, 10.96], [6.23, 2.84, 11.39]], "top_of_the_easiest_route_A": [[6.92, 3.02, 21.11], [3.66, 5.94, 20.97], [1.98, 1.24, 21.06], [-1.11, 5.53, 21.12], [6.95, 1.86, 22.28], [3.87, 4.54, 21.79], [-5.1, 6.9, 21.82], [-1.07, 4.18, 21.99], [-1.36, 6.79, 22.16], [1.69, 2.42, 22.22], [2.85, 6.95, 21.95], [6.92, 4.42, 21.89], [-5.23, 6.78, 23.82], [-0.68, 2.0, 0.01], [-2.09, 4.31, 0.05], [-2.53, 6.75, 23.87], [1.99, 2.03, 0.01], [0.62, 4.4, 0.06], [-0.79, 6.67, 0.04], [4.71, 2.02, 0.02], [4.2, 4.46, 23.78], [2.86, 6.81, 23.87], [7.37, 2.01, 0.01], [6.94, 4.45, 23.86], [4.71, 6.74, 0.04], [-2.13, 7.61, 13.06], [1.95, 5.11, 12.92], [0.42, 0.29, 12.66], [6.06, 5.26, 12.98], [0.73, 7.46, 13.03], [3.4, 2.86, 12.98], [4.4, 7.32, 12.98], [-0.33, 2.77, 12.81], [1.01, 6.08, 13.83], [4.35, 1.9, 13.9], [5.34, 6.39, 13.93], [-0.09, 1.45, 13.73], [5.68, 2.74, 14.3], [1.87, 6.42, 15.16], [1.12, 1.77, 14.72], [-2.97, 4.96, 14.58], [-0.37, 5.34, 14.24], [3.63, 1.48, 15.28], [4.48, 5.67, 15.05], [8.21, 3.19, 14.59], [6.84, 2.86, 15.41], [3.16, 5.86, 15.94], [2.14, 1.23, 15.83], [-1.54, 5.14, 15.34], [6.84, 1.51, 16.29], [2.83, 4.39, 16.5], [-4.93, 6.74, 16.16], [-1.31, 3.79, 16.22], [-1.47, 6.39, 16.39], [1.87, 2.06, 17.18], [3.49, 6.9, 17.11], [6.59, 4.08, 16.45], [-0.63, 7.47, 17.27], [2.36, 3.48, 17.74], [3.98, 8.38, 17.49], [7.41, 5.21, 17.28], [-1.68, 8.12, 18.32], [1.16, 4.24, 18.51], [2.74, 9.23, 18.06], [6.37, 6.06, 18.18], [0.6, 6.77, 18.08], [3.63, 3.24, 18.7], [-4.39, 5.95, 18.63], [-1.03, 2.19, 18.27], [1.21, 5.73, 19.16], [4.46, 2.06, 19.41], [-3.53, 4.77, 19.33], [9.19, 3.36, 19.08], [5.63, 2.79, 20.21], [2.75, 5.94, 19.62], [0.98, 1.56, 19.84], [-2.2, 5.44, 19.95], [0.32, 5.81, 20.49], [3.49, 1.31, 20.48], [5.13, 6.45, 20.52], [8.21, 2.76, 20.21], [-4.81, 5.97, 2.14], [0.63, 1.24, 2.19], [-0.73, 3.59, 2.2], [-2.1, 5.94, 2.21], [3.34, 1.26, 2.14], [2.01, 3.61, 2.18], [0.63, 5.98, 2.13], [-0.74, 8.31, 2.23], [4.69, 3.61, 2.12], [3.33, 5.96, 2.15], [1.99, 8.32, 2.12], [7.43, 3.6, 2.12], [6.05, 5.94, 2.17], [-3.46, 5.18, 4.38], [-4.82, 7.52, 4.38], [0.63, 2.81, 4.4], [-0.74, 5.16, 4.37], [-2.09, 7.53, 4.42], [3.34, 2.81, 4.38], [1.99, 5.16, 4.4], [0.63, 7.52, 4.41], [6.06, 2.82, 4.39], [4.69, 5.16, 4.39], [3.34, 7.51, 4.38], [8.79, 2.81, 4.38], [-2.1, 2.81, 4.36], [-2.1, 4.38, 6.6], [-3.45, 6.74, 6.63], [1.99, 2.02, 6.63], [0.63, 4.38, 6.6], [-0.72, 6.74, 6.59], [4.7, 2.04, 6.63], [3.36, 4.37, 6.63], [1.99, 6.73, 6.62], [7.41, 2.04, 6.61], [6.06, 4.38, 6.59], [4.7, 6.74, 6.6], [-6.19, 6.74, 6.59], [-0.74, 2.02, 6.62], [-0.74, 3.6, 8.79], [-2.08, 5.94, 8.79], [3.34, 1.24, 8.91], [2.0, 3.59, 8.89], [0.65, 5.94, 8.81], [-0.72, 8.24, 8.82], [4.72, 3.63, 8.91], [3.35, 5.94, 8.86], [1.99, 8.28, 8.84], [7.41, 3.64, 8.88], [6.06, 5.98, 8.75], [-4.82, 5.95, 8.78], [0.61, 1.27, 8.8], [0.44, 2.84, 10.98], [-0.66, 5.17, 10.92], [-2.04, 7.6, 11.07], [3.35, 2.83, 11.04], [2.04, 5.14, 11.0], [0.62, 7.49, 11.06], [6.13, 2.64, 10.96], [6.12, 5.02, 11.06], [3.33, 7.46, 10.98], [8.8, 2.74, 10.94], [1.89, 0.57, 11.01], [-3.44, 5.33, 11.38]]}, "notes_on_the_results": {"doubts": ["For Bi on a site, at the interface: the host can rebuild around it into a structure that is 0.18 eV lower in r²SCAN, at the relaxations' settings. That was set aside, so its forms here are only metastable.", "For Bi as an interstitial, or on a site beside an interstitial Ir atom, at the interface: the host can rebuild around it into a structure that is 1.16 eV lower in r²SCAN, at the relaxations' settings. That was set aside, so its forms here are only metastable, and a route through rebuilt ones might have a lower top.", "For Bi as an interstitial, or on a site beside an interstitial Ir atom, at the interface: it probably lies lower just beyond the searched zone, so it may not stay at the interface.", "For Bi as an interstitial, or on a site beside an interstitial Ir atom, at the interface: its highest hop along [-101] moves 5 atoms at once, by 9.3 Å in all, in a cell only 9.8 Å wide, so its barrier may depend on that width.", "For Bi as an interstitial, or on a site beside an interstitial Ir atom, at the interface: its highest hop along [1-21] moves 5 atoms at once, by 9.3 Å in all, in a cell only 9.8 Å wide, so its barrier may depend on that width."]}, "run_times": ["search for forms and paths on the learned potential PET-MAD, 34 runs (107 to 147 atoms): 2 to 3,887 s each on 8 vCPUs (AMD EPYC, AMD EPYC 9755, Intel Xeon).", "search for forms and paths on the learned potential PET-MAD, 3 runs (145 to 147 atoms): 27 to 11,333 s each on 16 vCPUs (AMD EPYC, AMD EPYC 9755).", "force constants on the learned potential PET-MAD, from which DFT's optimiser starts, 34 runs (145 to 147 atoms): 39 to 331 s each on 8 vCPUs (AMD EPYC, AMD EPYC 9755, Intel Xeon).", "r²SCAN relaxations of forms, paths and saddles in the DFT code, 39 runs (145 to 147 atoms): 14 to 636 s each on one H100.", "r²SCAN single point, with a search for lower electronic states, in the DFT code, 18 runs (107 to 147 atoms): 40 to 75 s each on one H100.", "PBEsol stresses of the perfect crystal, for its lattice, in the DFT code (1 atoms): 5 s on 16 vCPUs (AMD EPYC).", "PBEsol single point, with a search for lower electronic states, in the DFT code, 10 runs (107 to 147 atoms): 23 to 57 s each on one H100.", "RPBE stresses of the perfect crystal, for its lattice, in the DFT code (1 atoms): 5 s on 16 vCPUs (AMD EPYC).", "RPBE single point, with a search for lower electronic states, in the DFT code, 10 runs (107 to 147 atoms): 24 to 37 s each on one H100.", "r²SCAN single point, with a search for lower electronic states, in the DFT code, 2 runs (108 to 146 atoms): 48 to 49 s each on one H200.", "PBEsol single point, with a search for lower electronic states, in the DFT code, 2 runs (108 to 146 atoms): 22 s each on one H200.", "RPBE single point, with a search for lower electronic states, in the DFT code, 2 runs (108 to 146 atoms): 22 to 29 s each on one H200.", "r²SCAN relaxations of forms, paths and saddles in the DFT code, 5 runs (107 to 108 atoms): 361 to 1,102 s each on 8 vCPUs (AMD EPYC 9755)."]}